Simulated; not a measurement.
{"formula": "TiNiIr2", "space_group": "P4/mmm", "property": "Mössbauer parameters", "of": {"nucleus": "193Ir"}, "method": {"name": "r²SCAN", "program": "dft", "known_error": "These runs use's own PAW data, which differ from the ground state's."}, "notes": ["Spin–orbit coupling is left out, which can move the gradients at and beside Ir. In our tests it moved some heavy elements' by next to nothing, and Bi's in Bi₂Se₃ by over half."], "values": {"sites": {"Ir": {"isomer_shift_mm_per_s": 1.04, "quadrupole_splitting_mm_per_s": 2.13, "Vzz_1e21_V_per_m2": 13.7, "asymmetry": 0.19, "Vzz_axis": "along c"}}}, "structure": {"cell": {"a": 3.843, "c": 3.625}, "sites": [["Ti", "1a", 0, 0, 0], ["Ni", "1c", 0.5, 0.5, 0], ["Ir", "2e", 0, 0.5, 0.5]], "relaxed_in": "r²SCAN", "starting_structure": "a calculated one from the Alexandria database"}, "ground_state": {"method": "r²SCAN", "program": "dft", "energy_above_hull_meV_per_atom": 4, "magnetic_order": "none"}, "notes_on_the_results": {"notes": ["The parameters are for atoms at rest. Velocities are for the γ ray of 73 keV. The splitting has the sign of eQVzz, for the ground level's tabulated quadrupole moment Q of +751 mb (Stone, IAEA, INDC(NDS)-0833, 2021).", "By Löwdin's projections in the DFT code, Ir's d orbitals hold 7.98 electrons, and dxy + dx²−y² − (dxz + dyz)/2 − dz² is −0.09, with z along the axis of Vzz. These counts move charge from anions to cations, so they compare only between sites with like neighbours, and to about 0.03 electron. A positive imbalance makes Vzz more positive, but uneven p orbitals, which aren't counted, often outweigh it.", "The isomer shift is against Ir metal, from the density at the nucleus by a straight line that is fitted to the measured shifts of 7 sites. So few sites make the known error itself unsure, and five of them are complex ions, which we calculated in salts of our own choice."]}, "run_times": {"this_property": ["r²SCAN single point with electric field gradients (4 atoms, 18,522 k-points): 2.3 min on 4 vCPUs (Intel Xeon).", "r²SCAN single point with electric field gradients on a coarser k-mesh as a check (4 atoms, 7,200 k-points): 25 s on 4 vCPUs (Intel Xeon).", "r²SCAN single point (4 atoms, 3,744 k-points): 24 s on 4 vCPUs (AMD EPYC).", "Together these used 12 vCPU-minutes."]}}